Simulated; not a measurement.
{"formula": "C16H28N2O4", "space_group": "P-1", "property": "band gap under pressure", "method": {"name": "r²SCAN+rVV10, from cells of slightly less and more volume with the shape and atoms relaxed, at 0 K", "program": "dft", "known_error": "In our tests of r²SCAN on nine mostly stiff crystals without moments, the gap's dE/d ln V was on average 1.0 eV from the measured one and its dE/dP 7 meV per GPa, though a soft crystal's error per GPa can be many times that."}, "notes": ["Its molecules, chains or layers are only weakly bound to one another, so the modulus, and any slope per GPa, is rough.", "The remaining notes are on the crystal's structure and ground state.", "In a crystal of molecules, the gap in r²SCAN+rVV10 was typically 35 to 45% narrower than by G₀W₀ in our tests."], "caution": "Some of these results are doubtful; see the notes after them.", "structure": {"cell": {"a": 6.816, "b": 7.242, "c": 9.404, "alpha": 105.78, "beta": 105.08, "gamma": 106.12}, "sites": [["C", "2i", 0.0197, 0.4028, 0.302], ["C", "2i", 0.0403, 0.9578, 0.7754], ["C", "2i", 0.0652, 0.8849, 0.2328], ["C", "2i", 0.2328, 0.2788, 0.4748], ["C", "2i", 0.3383, 0.1207, 0.4762], ["C", "2i", 0.4012, 0.5468, 0.1096], ["C", "2i", 0.4478, 0.6753, 0.0267], ["C", "2i", 0.4534, 0.3698, 0.084], ["H", "2i", 0.0475, 0.6116, 0.821], ["H", "2i", 0.0606, 0.271, 0.8207], ["H", "2i", 0.116, 0.6248, 0.654], ["H", "2i", 0.119, 0.9794, 0.8992], ["H", "2i", 0.1127, 0.2569, 0.5334], ["H", "2i", 0.1387, 0.5602, 0.3723], ["H", "2i", 0.1679, 0.9804, 0.723], ["H", "2i", 0.179, 0.895, 0.1685], ["H", "2i", 0.309, 0.2649, 0.2187], ["H", "2i", 0.3569, 0.4357, 0.5393], ["H", "2i", 0.323, 0.5838, 0.1944], ["H", "2i", 0.4143, 0.1326, 0.5972], ["H", "2i", 0.4114, 0.8149, 0.0485], ["H", "2i", 0.4653, 0.1466, 0.4237], ["O", "2i", 0.1799, 0.9154, 0.3925], ["O", "2i", 0.4119, 0.2391, 0.1614], ["N", "2i", 0.1247, 0.2537, 0.3098]], "relaxed_in": "r²SCAN+rVV10", "starting_structure": "a measured one from the Crystallography Open Database"}, "values": {"gap_slope_with_pressure_meV_per_GPa": -19.8, "gap_slope_with_log_volume_eV": 0.24, "least_direct_gap_slope_with_log_volume_eV": 0.09, "hydrostatic_bulk_modulus_GPa": 12.0}, "ground_state": {"method": "r²SCAN+rVV10", "program": "dft", "energy_above_hull_meV_per_atom": 166, "band_gap_eV": 3.62, "magnetic_order": "none"}, "notes_on_the_results": {"notes": ["With 2% less and more volume (steps of 0.02 in ln V), and the shape and atoms relaxed, the pressure changes by +0.26 and −0.22 GPa, which is a bulk modulus of 12.0 GPa. Each 1% of volume changes a by 0.46%, b by 0.21% and c by 0.28%, and the angles too.", "The r²SCAN+rVV10 gap changes by −5 meV when squeezed and by +5 meV when stretched, so dE/d ln V is 0.24 eV and dE/dP is −19.8 meV per GPa.", "The least direct gap changes by −2 meV when squeezed and by +2 meV when stretched, so its dE/d ln V is 0.09 eV and its dE/dP is −7.6 meV per GPa.", "A slope of under 1 eV in the volume is within the method's error, so even its sign is unsure.", "The remaining notes are on the crystal's structure and ground state.", "Its volume ends 6% smaller than in the measured structure from which it began. The calculation leaves out thermal and zero-point expansion."]}, "run_times": {"this_property": ["r²SCAN+rVV10 relaxation in a fixed cell, 11 runs (50 atoms, 120 k-points): from 16 s (2 steps) to 83 s (9 steps) on 16 vCPUs, summing to 6.8 min.", "r²SCAN+rVV10 single point with band energies, 3 runs (50 atoms, 36 k-points, bands at 76 k-points): 8 to 16 s each on 16 vCPUs, summing to 36 s.", "Together these used 2.0 vCPU-hours."]}}